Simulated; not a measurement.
{"formula": "La2Au4GeBi", "space_group": "P-3m1", "property": "optical response and colour of a metal", "method": {"name": "r²SCAN", "program": "dft", "known_error": "In our tests on 21 metals, its reflectance near 633 nm missed the measured one by 4 percentage points in the median, but by 19 to 28 in copper, TiN and AuAl₂, and in an earlier test by 38 in VN."}, "notes": ["The spectrum is that of independent particles, without local fields or spin–orbit coupling. The free electrons' damping isn't calculated, but taken as 0.1 eV. The transitions between bands are smeared by 0.1 eV, and their lifetimes, which would smooth peaks and dips, are left out.", "A reflectance is a flat surface's at normal incidence, and the colour is that of its mirror reflection in daylight. They and ε are means over polarisations. The film is free-standing and has that mean ε, and the sunlight is AM1.5G. The sphere is far smaller than the wavelength, and a value for a range is a mean over photon energy. The dip is the lowest clear local minimum from 390 to 750 nm, and its place is only rough.", "r²SCAN puts the filled d bands of Au too high, so any transitions from them begin too low, in a true metal by some tenths of an eV. r²SCAN misplaces the f levels of La, so the transitions from or to them are unreliable.", "The lowest plasmon is taken as the first energy at which ε₁ rises through zero with an ε₂ under 2, or under 5 if that zero is sharp. The strongest peak of energy loss can lie far higher. Over 8 eV ε₁ often grazes zero, so the plasmon can be many eV wide, and another zero could have counted. Its energy hasn't been tested against measurement."], "structure": {"cell": {"a": 4.772, "c": 9.79}, "sites": [["La", "2d", "1/3", "2/3", 0.2423], ["Au", "2d", "1/3", "2/3", 0.6173], ["Au", "2d", "1/3", "2/3", 0.9151], ["Ge", "1a", 0, 0, 0], ["Bi", "1b", 0, 0, 0.5]], "relaxed_in": "r²SCAN", "starting_structure": "a calculated one from the Open Quantum Materials Database"}, "values": {"unscreened_plasma_energy_of_free_electrons_eV": 3.48, "least_unscreened_plasma_energy_over_polarisations_eV": 2.72, "polarisation_of_plasmon_and_onset": "across c", "lowest_plasmon_eV": 12.31, "interband_onset_eV": null, "reflectance_percent": {"450 nm": 51, "550 nm": 47, "633 nm": 56, "650 nm": 57}, "permittivity_at_633_nm": {"ε1": -3.5, "ε2": 18}, "dip_in_reflectance": {"wavelength_nm": 540, "reflectance_percent": 46}, "interband_ε2": {"0.5 eV": 67, "0.75 eV": 44, "1 eV": 25, "1.25 eV": 27, "1.5 eV": 21, "2 eV": 16, "3 eV": 13, "5 eV": 6.7}, "plasmonic_quality_−ε1/ε2_at_633_nm": 0.2, "colour_CIELAB": {"L*": 76, "a*": 6, "b*": -1, "C*": 6}, "sunlight_absorbed_by_an_opaque_piece_percent": 44, "daylight_through_a_10_nm_film_percent": 29, "width_of_hyperbolic_range_eV": 0.0, "absorption_of_a_small_sphere_in_water_um2_per_um3": {"400 to 700 nm": 15, "700 to 1350 nm": 5.9}, "mean_interband_ε2_from_800_to_2500_nm": 33}, "ground_state": {"method": "r²SCAN", "program": "dft", "energy_above_hull_meV_per_atom": 87, "magnetic_order": "none"}, "notes_on_the_results": {"notes": ["The free electrons' plasma energy is 3.48 eV (3.8 across c and 2.7 along c). The plasmon is given for light polarised across c, where the crystal conducts best. That polarisation's ε₁ first rises through zero at 1.11 eV, but with an ε₂ of 30 that is too damped to count as a plasmon. The lowest zero that is sharp, or has little loss, is the plasmon at 12.31 eV.", "For light polarised across c, the ε₂ of the transitions between bands is already over 1 at 0.3 eV, the lowest energy that is looked at, so no onset is given. A clear window, in which it stays under 1 just above the plasmon, is looked for only where the plasmon lies under 5 eV.", "At 633 nm, by axis, ε is −6.1 + 18i across c and 1.9 + 17i along c. Depending on the polarisation, it reflects 60% across c and 49% along c, a contrast of 11 points.", "The absorption of a small sphere of it in water has no strong, clear peak between 0.5 and 5 eV, but rises to 66 μm² per μm³ by 5 eV. The sphere's plasmon needs ε₁ near −3.5 and a small ε₂.", "From 5.07 eV to 6.54 eV, ε₁ is negative for one polarisation and positive for another, and that is the widest of several such stretches. But to count as hyperbolic it has to be larger in size than ε₂ in both, and no such range is 0.05 eV wide. Within that stretch it comes nearest at 6.00 eV, where ε is −3.0 + 6.8i across c and 1.2 + 5.6i along c."]}, "run_times": {"this_property": ["r²SCAN single point with independent-particle optics (8 atoms, 405 k-points, 143 bands, k·p interpolation between the k-points): 1.8 min on 4 vCPUs (AMD EPYC)."]}}